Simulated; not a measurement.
{"formula": "SrZn2In5", "space_group": "Immm", "property": "optical response and colour of a metal", "method": {"name": "r²SCAN", "program": "dft", "known_error": "In our tests on 21 metals, its reflectance near 633 nm missed the measured one by 4 percentage points in the median, but by 19 to 28 in copper, TiN and AuAl₂, and in an earlier test by 38 in VN."}, "notes": ["The spectrum is that of independent particles, without local fields or spin–orbit coupling. The free electrons' damping isn't calculated, but taken as 0.1 eV. The transitions between bands are smeared by 0.1 eV, and their lifetimes, which would smooth peaks and dips, are left out.", "A reflectance is a flat surface's at normal incidence, and the colour is that of its mirror reflection in daylight. They and ε are means over polarisations. The film is free-standing and has that mean ε, and the sunlight is AM1.5G. The sphere is far smaller than the wavelength, and a value for a range is a mean over photon energy.", "The lowest plasmon is taken as the first energy at which ε₁ rises through zero with an ε₂ under 2, or under 5 if that zero is sharp. The strongest peak of energy loss can lie far higher. Over 8 eV ε₁ often grazes zero, so the plasmon can be many eV wide, and another zero could have counted. Its energy hasn't been tested against measurement."], "values": {"unscreened_plasma_energy_of_free_electrons_eV": 4.85, "least_unscreened_plasma_energy_over_polarisations_eV": 4.37, "polarisation_of_plasmon_and_onset": "along a", "lowest_plasmon_eV": 11.03, "interband_onset_eV": null, "reflectance_percent": {"450 nm": 75, "550 nm": 77, "633 nm": 77, "650 nm": 77}, "permittivity_at_633_nm": {"ε1": -25, "ε2": 30}, "interband_ε2": {"0.5 eV": 76, "0.75 eV": 95, "1 eV": 82, "1.25 eV": 63, "1.5 eV": 50, "2 eV": 28, "3 eV": 11, "5 eV": 2.2}, "plasmonic_quality_−ε1/ε2_at_633_nm": 0.83, "colour_CIELAB": {"L*": 90, "a*": 0, "b*": 1, "C*": 1}, "sunlight_absorbed_by_an_opaque_piece_percent": 24, "daylight_through_a_10_nm_film_percent": 14, "width_of_hyperbolic_range_eV": 0.0, "absorption_of_a_small_sphere_in_water_um2_per_um3": {"400 to 700 nm": 8.6, "700 to 1350 nm": 2.3}, "mean_interband_ε2_from_800_to_2500_nm": 75}, "structure": {"cell": {"a": 4.646, "b": 7.869, "c": 10.917}, "sites": [["Sr", "2a", 0, 0, 0], ["Zn", "4j", 0.5, 0, 0.2483], ["In", "2d", 0.5, 0, 0.5], ["In", "8l", 0, 0.193, 0.3555]], "relaxed_in": "r²SCAN", "starting_structure": "a calculated one from the Alexandria database"}, "ground_state": {"method": "r²SCAN", "program": "dft", "energy_above_hull_meV_per_atom": 76, "magnetic_order": "none"}, "notes_on_the_results": {"notes": ["The free electrons' plasma energy is 4.85 eV (5.6 along a, 4.4 along b and 4.4 along c). The plasmon is given for light polarised along a, where the crystal conducts best. With the transitions between bands, the lowest plasmon lies at 11.03 eV, where that polarisation's ε₁ rises through zero and ε₂, with the free electrons' part, is 0.27.", "Up to 8 eV, the mean ε₂ of the transitions between bands has a local peak of 95 at 0.8 eV. For light polarised along a, the ε₂ of the transitions between bands is already over 1 at 0.3 eV, the lowest energy that is looked at, so no onset is given. A clear window, in which it stays under 1 just above the plasmon, is looked for only where the plasmon lies under 5 eV.", "At 633 nm, depending on the polarisation, it reflects 80% along a, 72% along b and 77% along c, a contrast of 8 points.", "The absorption of a small sphere of it in water has no strong, clear peak between 0.5 and 5 eV, but rises to 122 μm² per μm³ by 5 eV. The sphere's plasmon needs ε₁ near −3.5 and a small ε₂.", "From 0.47 eV to 0.85 eV, ε₁ is negative for one polarisation and positive for another. But to count as hyperbolic it has to be larger in size than ε₂ in both, and no such range is 0.05 eV wide. Within that stretch it comes nearest at 0.58 eV, where ε is −27 + 94i along a, 19 + 97i along b and 17 + 98i along c."]}, "run_times": {"this_property": ["r²SCAN single point with independent-particle optics (8 atoms, 288 k-points, 144-point k-mesh for the optics, 112 bands, k·p interpolation between the k-points): 48 s on 4 vCPUs (AMD EPYC)."]}}